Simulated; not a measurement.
{"formula": "Be2(BO3)Br", "space_group": "R-3c", "property": "electric field gradients and quadrupole couplings", "method": {"name": "r²SCAN", "program": "dft", "known_error": "In our tests on 74 crystals, 83 quadrupole couplings of various elements lay typically 10% from the measured ones, and within 25% four times in five, though small ones can be far off."}, "notes": ["The gradients are for atoms at rest. Vzz is the tensor's principal value of largest size. A coupling is the size of eQVzz/h, for the isotope's tabulated quadrupole moment Q (Stone, IAEA, INDC(NDS)-0833, 2021).", "The remaining notes are on the crystal's structure and ground state.", "The gap in r²SCAN is typically 20 to 30% too narrow, by our tests."], "structure": {"cell": {"a": 4.438, "c": 33.021}, "sites": [["Be", "12c", 0, 0, 0.0698], ["B", "6a", 0, 0, 0.25], ["O", "18e", 0.309, 0, 0.25], ["Br", "6b", 0, 0, 0]], "relaxed_in": "r²SCAN", "starting_structure": "a calculated one, made by putting other elements into a structure from the Materials Project or the Crystallography Open Database and relaxing it with the learned potential PET-OMat"}, "values": {"sites": {"Be": {"Vzz_1e21_V_per_m2": 0.48, "asymmetry": 0.0, "isotope": "9Be", "quadrupole_coupling_size_MHz": 0.613, "highest_NQR_line_MHz": 0.306}, "B": {"Vzz_1e21_V_per_m2": 2.59, "asymmetry": 0.0, "isotope": "11B", "quadrupole_coupling_size_MHz": 2.54, "highest_NQR_line_MHz": 1.27}, "O": {"Vzz_1e21_V_per_m2": 6.28, "asymmetry": 0.76, "isotope": "17O", "quadrupole_coupling_size_MHz": 3.89, "highest_NQR_line_MHz": 1.07}, "Br": {"Vzz_1e21_V_per_m2": 28.5, "asymmetry": 0.0, "Vzz_axis": "along c (towards a neighbouring Be)", "isotope": "79Br", "quadrupole_coupling_size_MHz": 213, "highest_NQR_line_MHz": 107}}}, "ground_state": {"method": "r²SCAN", "program": "dft", "energy_above_hull_meV_per_atom": 0, "magnetic_order": "none"}, "notes_on_the_results": {"notes": ["By Löwdin's projections, Br's p orbital along the axis of Vzz holds 1.56 electrons, and the two across it 1.90 each on average. These counts move charge from anions to cations, so they compare only between sites with like neighbours, and to about 0.03 electron. In our tests such counts followed large changes of a gradient, but not always those of about 10%."]}, "run_times": {"this_property": ["r²SCAN single point with electric field gradients (14 atoms, 338 k-points): 15 s on 4 vCPUs (Intel Xeon).", "r²SCAN single point (14 atoms, 338 k-points): 19 s on 4 vCPUs (Intel Xeon).", "Together these used 2.3 vCPU-minutes."]}}